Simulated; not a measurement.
{"formula": "Ba2SrYS4", "space_group": "P2/m", "property": "Bader charges", "method": {"name": "r²SCAN+rVV10, with Bader's analysis of the density", "program": "our DFT code", "known_error": "In our tests on over 100 crystals, our DFT code's and VASP's mean charges of an element differed by 0.01 e in the median, and by about 0.3 e at most, in perchlorates, where our DFT code's match a calculation with all the electrons."}, "notes": ["A Bader charge is not an oxidation state: in a salt it's usually smaller, and in an alloy it also counts how the atoms share the space.", "Our own script averages the atoms' charges, and gives any maximum of the density on a bond between two like atoms of a non-metal or metalloid to those atoms.", "Electrons between the atoms, as in an electride, count as an atom's unless the density has a maximum there."], "values": {"mean_charges_e": {"Ba": 1.33, "Sr": 1.48, "Y": 1.95, "S": -1.52}, "mean_basin_volumes_Å3": {"Ba": 27.3, "Sr": 18.4, "Y": 15.9, "S": 32.8}}, "structure": {"cell": {"a": 7.348, "b": 4.215, "c": 7.504, "beta": 108.81}, "sites": [["Ba", "1a", 0, 0, 0], ["Ba", "1e", 0.5, 0.5, 0], ["Sr", "1f", 0, 0.5, 0.5], ["Y", "1g", 0.5, 0, 0.5], ["S", "2m", 0.256, 0, 0.7224], ["S", "2n", 0.2736, 0.5, 0.2837]], "relaxed_in": "r²SCAN+rVV10", "starting_structure": "a calculated one from the Alexandria database"}, "ground_state": {"method": "r²SCAN+rVV10", "program": "our DFT code", "energy_above_hull_meV_per_atom": 29, "magnetic_order": "none"}, "run_times": {"this_property": ["Our DFT code, r²SCAN+rVV10 single point with Bader charges (8 atoms, 384 k-points): 11 s on 16 vCPUs (AMD EPYC)."]}}